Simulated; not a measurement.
{"formula": "Zr6CBr12", "space_group": "R-3", "property": "refractive index and optical absorption", "method": {"name": "r²SCAN+rVV10 by independent particles, moved to HSE06's gap, without excitons, local fields, phonons or spin–orbit coupling", "program": "dft", "known_error": "In our tests on 54 crystals with direct gaps over 1.2 eV, it missed the refractive index measured below the gap by 3% on average, while Abbe numbers were about a quarter too high, and absorption near the edge was often only half the measured."}, "notes": ["Coordinates of k are in the reciprocal axes of the conventional cell."], "caution": "Some of these results are doubtful; see the notes after them.", "values": {"refractive_index_at_long_wavelengths": 2.94, "electronic_permittivity": 8.62, "refractive_index_at_589_nm": 2.54, "refractive_index_at_589_nm_by_polarisation": {"across c": 2.64, "along c": 2.33}, "birefringence_at_long_wavelengths": 0.015, "birefringence_at_589_nm": 0.313, "abbe_number": null, "onset_of_direct_absorption_at_1_per_μm_eV": 0.93, "onset_above_band_gap_eV": 0.1, "onset_of_direct_absorption_at_10_per_μm_eV": 1.4, "direct_absorption_at_589_nm_per_μm": 0.18, "efficiency_of_an_ideal_solar_cell_0.5_μm_thick_by_direct_absorption_percent": 23.1}, "structure": {"cell": {"a": 13.591, "c": 9.318}, "sites": [["Zr", "18f", 0.0423, 0.1503, 0.8609], ["C", "3a", 0, 0, 0], ["Br", "18f", 0.0199, 0.585, 0.665], ["Br", "18f", 0.0506, 0.1782, 0.3274]], "relaxed_in": "r²SCAN+rVV10", "starting_structure": "a guess, made by putting other elements into another crystal's structure, and relaxing or resizing it with learned potentials"}, "ground_state": {"method": "r²SCAN+rVV10", "program": "dft", "energy_above_hull_meV_per_atom": 28, "magnetic_order": "none"}, "notes_on_the_results": {"notes": ["Every transition is moved up by 0.32 eV, which makes the least direct gap 0.90 eV, as in HSE06. The band gap in HSE06 is 0.83 eV, and without phonons nothing is absorbed between the two.", "The transition across r²SCAN+rVV10's least direct gap, at the zone-boundary point k = (0.5, 0.5, 0), is forbidden or nearly so: its Kane energy 2|p|²/m is under 0.01 eV. The first transition at that point whose mean Kane energy is 1 eV or more lies 1.72 eV higher.", "The polarisations' onsets lie close together: their spread, from where one reaches 1 per μm to where all do, is 0.01 eV.", "Up to 8 eV, the mean ε₂, smoothed by 0.1 eV, has peaks of 10 at 1.6 eV, 11 at 2.9 eV and 6.2 at 5.2 eV.", "Light of 589 nm lies above the direct gap, so the index there is the real part of a complex one, which we haven't tested and which can change fast with the wavelength. The mean index rises by 1.7267 from 656 to 486 nm, for an Abbe number of 0.9, which doesn't count, since the crystal absorbs at or near those wavelengths.", "Sunlight (AM1.5G) offers 52.9 mA/cm² above the band gap of 0.83 eV, of which a film 500 nm thick on a mirror, with no reflection at its front, absorbs 46.5 by direct transitions. With only the radiative loss of a perfect absorber with that gap, a film's efficiency would be 23.1%.", "The onsets share the error of HSE06's gap. In our tests on 27 semiconductors to which it gave under 1 eV, HSE06 missed the measured gap by 0.2 eV on average.", "The remaining notes are on the crystal's structure and ground state.", "At its size, the gap in r²SCAN+rVV10 is typically 20 to 40% too narrow, by our tests, and can be under half the real one."]}, "run_times": {"this_property": ["HSE06 single point with band energies (19 atoms, 28 k-points, bands at 3 k-points): 52 s on 16 vCPUs (Intel Xeon).", "r²SCAN+rVV10 single point with independent-particle optics (19 atoms, 80 k-points, 200 bands, k·p interpolation between the k-points): 26 s on 16 vCPUs (AMD EPYC).", "r²SCAN+rVV10 single point with independent-particle optics (19 atoms, 80 k-points, 1 k-point for the optics, 59 empty bands): 24 s on 16 vCPUs (Intel Xeon).", "Together these used 27 vCPU-minutes."]}}